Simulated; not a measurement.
{"material": "amorphous Sb₁₈Te₄₈.₄Se₃₃.₆", "family": "chalcogenide glasses", "design": {"Ge": 0, "As": 0, "Sb": 18, "Si": 0, "Ga": 0, "chalcogens": {"Te": 59, "Se": 41}}, "nominal_atomic_percent": {"Sb": 18, "Te": 48.38, "Se": 33.62}, "method": "One small cell of this glass, which a learned potential quenched from the melt. r²SCAN-D3 in the DFT code relaxed the atoms without spin, in a cell whose volume the potential had set, and HSE06 was run on the result. A gap lies between a cell's highest filled and lowest empty levels at Γ. The gap without tail states leaves about four orbitals per hundred atoms out of each band. The formation energy is from the elements' crystals, with no correction. The quench is many orders of magnitude faster than any real melt's, and the glass has no hydrogen or pores, so a deposited film may be denser or lighter. This composition may crystallise or unmix when it is really melted. In tests r²SCAN-D3 lowered the potential's resting cells by 20 to 75 meV/atom, so the potential's structures are approximate. No glass with Sb and without Ge was compared with measurements. In such selenides this potential has given Sb four Se at 2.72 Å, where measured Ge–Ga–Sb–Se glasses have three at 2.58 Å, so this network may be its artefact.", "check_against_measurements": "None of these values has been checked against measurements.", "atoms_in_the_cell": {"Sb": 14, "Se": 27, "Te": 38}, "shows_crystalline_order": false, "formation_energy_ev_per_atom": -0.008, "r2scan_gap_ev": 0.298, "r2scan_gap_without_tail_states_ev": 1.03, "hse06_gap_ev": 0.442, "hse06_gap_without_tail_states_ev": 1.387, "relaxation": {"converged": true, "steps": 33, "energy_change_ev": -4.085, "largest_force_left_ev_per_angstrom": 0.038}, "structure_from_the_learned_potential": {"cubic_cell_side_angstrom": 13.799, "positions_angstrom": {"Sb": [[11.397, 8.473, 6.827], [7.983, 8.389, 5.878], [9.075, 4.282, 0.303], [8.28, 12.48, 11.808], [7.067, 8.164, 2.263], [5.939, 0.302, 9.255], [12.107, 12.92, 11.095], [9.787, 0.762, 8.634], [4.118, 8.486, 6.231], [3.505, 7.329, 2.676], [1.154, 6.438, 13.487], [1.255, 10.536, 7.001], [12.805, 9.785, 13.489], [10.019, 4.567, 4.377]], "Se": [[9.705, 6.879, 8.342], [0.875, 8.59, 1.124], [2.551, 11.579, 12.823], [3.13, 10.638, 5.181], [6.698, 9.908, 4.17], [8.339, 4.682, 6.419], [8.072, 3.869, 2.745], [13.5, 12.156, 0.705], [10.448, 10.999, 11.704], [2.096, 8.136, 7.795], [7.523, 2.288, 8.911], [8.586, 9.987, 0.815], [5.65, 6.285, 3.691], [5.604, 9.865, 7.897], [10.133, 0.962, 11.24], [9.557, 10.335, 6.538], [4.821, 3.906, 7.546], [9.559, 7.453, 3.988], [7.875, 12.281, 9.184], [11.801, 12.634, 8.568], [3.029, 1.404, 11.051], [6.454, 10.643, 12.645], [2.499, 12.302, 8.757], [12.53, 9.529, 8.948], [4.83, 8.814, 1.025], [7.593, 13.008, 5.965], [3.004, 5.311, 1.133]], "Te": [[5.251, 13.736, 6.523], [11.624, 2.255, 0.703], [13.227, 9.805, 4.566], [5.516, 12.36, 2.545], [12.723, 5.578, 6.082], [6.523, 4.775, 10.941], [6.886, 6.017, 13.366], [5.741, 1.373, 13.036], [10.322, 4.518, 11.173], [1.595, 1.796, 13.159], [10.494, 1.682, 4.748], [4.019, 0.545, 1.264], [6.341, 3.392, 5.486], [8.161, 0.884, 0.518], [4.471, 11.276, 11.157], [2.505, 4.245, 6.48], [13.122, 3.157, 12.1], [0.753, 10.486, 11.296], [0.82, 2.129, 3.066], [1.698, 13.312, 3.775], [11.71, 6.846, 11.945], [13.231, 12.739, 5.242], [10.734, 6.539, 1.074], [11.218, 12.838, 1.606], [7.705, 0.029, 3.364], [6.083, 7.874, 9.468], [12.675, 4.587, 2.047], [3.236, 3.153, 4.028], [8.718, 8.438, 10.07], [12.863, 2.044, 6.157], [13.699, 6.893, 3.9], [13.439, 7.048, 9.646], [1.451, 0.857, 9.062], [11.574, 3.152, 8.456], [0.671, 4.198, 9.599], [10.509, 10.218, 2.486], [3.111, 7.44, 11.651], [3.622, 4.914, 10.739]]}}, "structure_relaxed_by_dft": {"cubic_cell_side_angstrom": 13.799, "positions_angstrom": {"Sb": [[11.286, 8.544, 6.87], [7.893, 8.464, 5.935], [8.841, 3.985, 0.819], [8.306, 12.169, 11.874], [7.118, 8.135, 2.194], [5.899, 0.165, 9.408], [12.158, 12.613, 10.754], [10.249, 0.911, 8.34], [4.099, 8.71, 5.937], [3.41, 7.332, 2.858], [1.172, 6.935, 13.595], [1.05, 10.385, 6.958], [12.746, 9.82, 0.05], [9.813, 4.694, 4.77]], "Se": [[9.913, 6.944, 8.49], [0.946, 8.901, 1.544], [2.778, 11.714, 12.803], [2.908, 10.774, 5.077], [6.684, 9.872, 4.106], [8.082, 4.919, 6.733], [7.896, 3.847, 3.239], [13.026, 12.389, 0.245], [10.421, 10.701, 11.48], [2.048, 7.995, 7.534], [7.386, 2.352, 8.916], [8.644, 9.541, 0.615], [5.401, 5.777, 3.64], [5.535, 9.844, 7.808], [10.477, 0.776, 11.087], [9.496, 10.363, 6.64], [4.733, 3.691, 8.129], [9.727, 7.448, 4.296], [7.87, 12.304, 9.284], [11.776, 12.618, 8.114], [2.839, 1.337, 10.327], [6.59, 10.14, 12.285], [2.373, 11.774, 8.829], [12.557, 9.658, 8.92], [4.783, 8.82, 1.229], [7.595, 13.07, 5.785], [2.551, 5.416, 1.335]], "Te": [[5.174, 13.609, 6.665], [12.232, 2.1, 0.447], [12.951, 10.299, 4.457], [5.461, 12.479, 2.219], [12.808, 5.415, 6.443], [7.122, 4.804, 11.17], [6.549, 5.426, 0.017], [5.491, 1.445, 12.819], [9.87, 4.251, 11.33], [0.996, 1.122, 12.04], [10.517, 1.641, 5.16], [4.062, 0.87, 1.353], [6.507, 2.822, 6.479], [7.997, 1.336, 0.039], [4.521, 11.113, 10.983], [2.708, 4.261, 6.561], [13.571, 3.662, 12.01], [0.934, 10.234, 11.713], [0.366, 2.308, 2.453], [1.429, 13.677, 3.179], [11.314, 6.601, 11.871], [13.523, 12.928, 5.312], [10.709, 6.983, 0.835], [10.957, 12.913, 1.743], [7.485, 0.197, 3.391], [5.853, 7.624, 9.108], [12.43, 5.239, 2.227], [4.087, 3.663, 4.231], [8.347, 8.37, 9.937], [13.026, 2.524, 5.865], [13.714, 6.787, 4.189], [13.626, 7.442, 9.674], [2.105, 0.393, 8.032], [12.479, 2.695, 8.669], [1.418, 4.686, 9.773], [10.55, 10.309, 2.554], [3.394, 7.551, 11.884], [3.631, 4.866, 11.471]]}}, "run_times": ["a learned potential's quench at 0.5 K/ps in LAMMPS, 4 melts to a run, 4 runs (399 to 401 atoms): 4,435 to 6,741 s each on 4 vCPUs (AMD EPYC).", "a learned potential's quench of 6 small cells in LAMMPS (80 atoms): 266 s on 4 vCPUs (AMD EPYC).", "r²SCAN-D3 relaxation, 6 runs (77 to 80 atoms): 111 to 941 s each on 16 vCPUs (AMD EPYC, Intel Xeon).", "r²SCAN-D3 single point, 6 runs (77 to 80 atoms): 8 to 38 s each on 16 vCPUs (AMD EPYC, Intel Xeon).", "HSE06 single point, 6 runs (77 to 80 atoms): 30 to 93 s each on 16 vCPUs (AMD EPYC, Intel Xeon)."]}